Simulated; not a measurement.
{"formula": "La8Si5Bi", "space_group": "I-4", "property": "electric field gradients and quadrupole couplings", "method": {"name": "r²SCAN", "program": "dft", "known_error": "In our tests on 74 crystals, 83 quadrupole couplings of various elements lay typically 10% from the measured ones, and within 25% four times in five, though small ones can be far off."}, "notes": ["The gradients are for atoms at rest. Vzz is the tensor's principal value of largest size. A coupling is the size of eQVzz/h, for the isotope's tabulated quadrupole moment Q (Stone, IAEA, INDC(NDS)-0833, 2021, and for Bi arXiv:2503.19488). A site's number counts its element's sites in the structure's order. The gradients are calculated with harder PAW data than usual, which can change the gradients at elements other than Bi by about a tenth.", "Spin–orbit coupling is left out, which can move the gradients at and beside Bi. In our tests it moved some heavy elements' by next to nothing, and Bi's in Bi₂Se₃ by over half."], "caution": "Some of these results are doubtful; see the notes after them.", "values": {"sites": {"La1": {"Vzz_1e21_V_per_m2": -4.61, "asymmetry": 0.65, "isotope": "139La", "quadrupole_coupling_size_MHz": 23.0, "highest_NQR_line_MHz": 4.7}, "La2": {"Vzz_1e21_V_per_m2": 8.46, "asymmetry": 0.98, "isotope": "139La", "quadrupole_coupling_size_MHz": 42.1, "highest_NQR_line_MHz": 8.08}, "Si1": {"Vzz_1e21_V_per_m2": 1.95, "asymmetry": 0.0}, "Si2": {"Vzz_1e21_V_per_m2": 1.69, "asymmetry": 0.43}, "Bi": {"Vzz_1e21_V_per_m2": 13.1, "asymmetry": 0.0, "Vzz_axis": "along c", "isotope": "209Bi", "quadrupole_coupling_size_MHz": 133, "highest_NQR_line_MHz": 22.2}}}, "structure": {"cell": {"a": 9.452, "c": 9.412}, "sites": [["La", "8g", 0.0657, 0.3122, 0.9356], ["La", "8g", 0.0694, 0.169, 0.3126], ["Si", "2a", 0, 0, 0], ["Si", "8g", 0.1263, 0.2496, 0.6238], ["Bi", "2c", 0, 0.5, 0.25]], "relaxed_in": "r²SCAN", "starting_structure": "a guess, made by putting other elements into a known structure and scaling its cell"}, "ground_state": {"method": "r²SCAN", "program": "dft", "energy_above_hull_meV_per_atom": 10, "magnetic_order": "none"}, "notes_on_the_results": {"notes": ["By Löwdin's projections, Bi's p orbital along the axis of Vzz holds 1.25 electrons, and the two across it 1.25 each on average. These counts move charge from anions to cations, so they compare only between sites with like neighbours, and to about 0.03 electron. In our tests an imbalance of under 0.2 electron followed the gradient poorly.", "At La1, La2, Si1 and Si2, a coarser mesh of k-points may change the gradient by up to a quarter, or by 0.04 × 10²¹ V/m² where it is small.", "Where the asymmetry is near 1, Vzz's sign and axis say little."]}, "run_times": {"this_property": ["r²SCAN single point with electric field gradients, 2 runs (14 atoms, 800 eV cutoff): 34 s (6×6×6 k-mesh) and 60 s (500 k-points) on 16 vCPUs (AMD EPYC).", "r²SCAN single point (14 atoms, 6×6×6 k-mesh): 24 s on 16 vCPUs (AMD EPYC).", "Together these used 31 vCPU-minutes."]}}